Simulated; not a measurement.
{"step": "Ru(chd)(CO)2* → Ru(CO)2* + chd*", "abbreviations": {"chd": "1,3-cyclohexadiene, C6H8"}, "face": "RuAl(110)", "about": "Part of a network of reactions for the thermal atomic layer deposition of RuAl on itself. The slab was cut from the crystal at rev-vdW-DF2's lattice (a = 2.993 Å), and is 6.3 Å thick, with its lowest 50% of atoms held and Al and Ru outermost. In rev-vdW-DF2 its surface energy is 42% above that of the lowest face that was tried, (100), at chemical potentials midway between those of the film's equilibria with its two neighbouring solids. In rev-vdW-DF2's tests of this slab with Cl, CO and an adatom, a finer k-mesh than the energies' moved an energy of adsorption by up to 0.007 eV (0.4%), a wider cell (where the site was the same) by 0.01 eV (0.6%), and more held layers by 0.05 eV (2.7%), where the percentages are of those energies' mean size. The clean slab has no moment in rev-vdW-DF2, but r²SCAN+rVV10 has a magnetic state that is 1 meV an atom lower, which isn't used.", "method": "Plane-wave PAW DFT in our DFT code. rev-vdW-DF2 made the structures and vibrations, from starts that learned potentials proposed, and r²SCAN+rVV10, optB88-vdW and RPBE are single points on those structures. optB88-vdW is close kin to rev-vdW-DF2, so their agreement shows little, and RPBE has no dispersion, so it binds large fragments too weakly. A star marks what is adsorbed. Each fragment is alone in its cell on a clean face, where a film that grows is crowded and rough. Energies are electronic, with no zero-point energy unless they say so. The slab is Al56Ru56, with its lowest 56 atoms held, in a cell of 1.77 nm² by 25 Å, with a dipole correction. Its k-mesh is 2×2 shifted for structures and 3×3 shifted for energies, which are extrapolated from a Gaussian smearing of 0.2 eV. Each energy had a search for lower electronic states. rev-vdW-DF2's also tested for a magnet, and the other methods have spin only where it found one. Wavenumbers are with the slab held still, so by the reduced mass the stretch of a bond to one of its atoms is too low, by up to about half where that atom is much the lighter. Reactants and products are each at their lowest found, and apart, from runs that aren't among those timed here. Atoms count as bonded within 1.22 times the sum of their covalent radii plus 0.1 Å, and hollows of different stacking aren't told apart.", "search": "The learned potential PET-MAD began 64 scans, and refined the lowest, which it also tried at 24 other places. Another learned potential climbed from 32 copies of the lowest tops. DFT tried 2 of the lowest paths, and a lower one may exist. Moves between sites and conformers are taken to be faster than the step. One calculator jumped between all these structures, which is the likely cause of any warning on its trajectory's energy.", "known_errors": ["Against 15 barriers of small molecules on Ru, Rh, Ir and NiAl, derived from measurements (three are those of functionals that match molecular beams, one of them RPBE), the mean absolute error was 0.41 eV (46% of the mean size) in rev-vdW-DF2, 0.50 (55%) in r²SCAN+rVV10, 0.35 (39%) in optB88-vdW and 0.16 (18%) in RPBE. On average rev-vdW-DF2 put the 7 from the gas 0.56 eV (77%) too low, the 5 splittings on the surface 0.29 eV (31%) too low and the 3 recombinations 0.28 eV (22%) too high. In rev-vdW-DF2, 29 differences between them of over 0.2 eV (0.87 on average) were 58% off, and 86% had the right sign. So rev-vdW-DF2 missed our pass mark (0.2 eV and 25%, with differences under 50% off and 85% right in sign). RPBE met it. Trends between faces are barely tested. No measured case had a halogen, a precursor or a large ligand, or was on Mo or a silicide.", "In all 26 whole reactions that were checked against tabulated enthalpies (of metal halides, carbonyls and RuO₄), all four methods put the way from the gaseous precursor to the film too far uphill, by a mean 1.6 to 1.9 eV a molecule (47% to 57% of the mean size). Their spread doesn't show this error, and how it's shared among the steps is unknown.", "A random 162 steps were searched again on PET-MAD alone, about three times as hard and from another seed. In rev-vdW-DF2 its top was over 0.1 eV lower (about 14% of a typical barrier) in 24, and that much higher in 11. Only 10 of the lower ones were converged saddles that lead to the products, and those were at most 0.5 eV lower.", "As a test of the program alone, VASP made r²SCAN+rVV10 single points on the same structures for 1099 steps of smaller fragments without spin. Its barriers differed from our DFT code's by a mean 0.004 eV (0.6% of their mean size), and by at most 0.03."], "outcome": "The top is a saddle that was converged on DFT's forces, with a negative curvature along its mode. DFT relaxations from its two sides gave the structures before and after it. Those could stop at 0.05 eV/Å, so either may be a shelf and no true minimum. It's the highest point of a path of several stages, not all of which DFT followed. The reactants are still whole on both sides of this saddle, so it only changes how they're bound. A further search went on from there towards the products, and its top lies 0.07 eV lower in rev-vdW-DF2.", "top_above_the_reactants_eV": {"rev-vdW-DF2": 1.17, "r²SCAN+rVV10": 1.14, "optB88-vdW": 1.16, "RPBE": 1.22, "range": "0.08 eV, 7% of their mean size (0.03 eV without RPBE)"}, "reaction_energy_eV": {"rev-vdW-DF2": 0.0, "r²SCAN+rVV10": -0.15, "optB88-vdW": 0.15, "RPBE": 0.28, "range": "0.43 eV, 297% of their mean size (0.30 eV without RPBE)", "signs": "differ"}, "rates": {"about": "By transition-state theory, at kT/h over the highest in free energy of the top and the two sides, with no tunnelling, diffusion or count of equivalent paths. Where two fragments meet, a constant is per site, and is to be multiplied by both coverages. The adsorbate's atoms vibrate harmonically on a rigid slab, with imaginary modes and those under 50 cm⁻¹ raised to that, which understates the entropy of what is loosely bound.", "°C": [200, 300, 400], "forward": {"rev-vdW-DF2_zero_point_change_to_the_top_eV": -0.1, "rev-vdW-DF2_prefactor_over_the_top_at_300_°C_per_s": "1.3e+13", "log10_rate_constant_per_s": {"rev-vdW-DF2": [1.6, 3.7, 5.1], "r²SCAN+rVV10": [2.0, 4.0, 5.4], "optB88-vdW": [1.8, 3.8, 5.3], "RPBE": [1.1, 3.3, 4.8], "range": [0.9, 0.7, 0.6], "range_without_RPBE": [0.4, 0.3, 0.3]}}, "backward": {"rev-vdW-DF2_zero_point_change_to_the_top_eV": -0.09, "rev-vdW-DF2_prefactor_over_the_top_at_300_°C_per_s": "9.0e+13", "log10_rate_constant_per_s": {"rev-vdW-DF2": [2.3, 4.4, 5.9], "r²SCAN+rVV10": [1.0, 3.4, 5.0], "optB88-vdW": [4.1, 5.9, 7.1], "RPBE": [4.7, 6.4, 7.6], "range": [3.7, 3.0, 2.6], "range_without_RPBE": [3.1, 2.5, 2.1]}}}, "in_rev-vdW-DF2": {"apart": {"Ru(chd)(CO)2*": "Ru to 1 Al and 2 Ru; C to 1 Ru (×2)", "Ru(CO)2*": "Ru to 2 Al and 2 Ru; C to 1 Al and 2 Ru (×2); O to 1 Ru", "chd*": "C to 1 Ru (×4)"}, "along_the_path": {"before": {"eV_against_the_top_on_the_structures_mesh": -0.96, "parting_Ru1–C4_Å": 2.25, "bonded": "Ru to 2 Al and 2 Ru; C to 1 Ru; C to 1 Al and 2 Ru (×2); O to 1 Ru (×2)"}, "top": {"eV_against_the_top_on_the_structures_mesh": 0.0, "parting_Ru1–C4_Å": 2.2, "bonded": "Ru to 2 Al and 2 Ru; C to 1 Ru (×3)"}, "after": {"eV_against_the_top_on_the_structures_mesh": -0.28, "parting_Ru1–C4_Å": 2.21, "bonded": "Ru to 2 Al and 2 Ru; C to 1 Ru (×4)"}}, "at_the_top": {"bonds_to_the_slab_Å": {"Ru1–Al(s)": [2.29, 2.99], "Ru1–Ru(s)": [2.77, 2.95], "C6–Ru(s)": [2.19], "C16–Ru(s)": [1.94], "C18–Ru(s)": [2.01]}, "own_bonds_Å": {"Ru1–C2": 2.25, "Ru1–C4": 2.2, "C2–C4": 1.45, "C4–C6": 1.47, "C6–C8": 1.53, "C8–C11": 1.54, "C2–C14": 1.39, "C11–C14": 1.5, "Ru1–C16": 2.18, "C16–O17": 1.19, "Ru1–C18": 2.0, "C18–O19": 1.19}, "bader_charge_e": -1.22, "bader_charges_e": {"Ru1": -0.08, "C2": -0.13, "C4": -0.13, "C6": -0.13, "C8": 0.03, "C11": 0.0, "C14": -0.07, "C16": 0.67, "O17": -1.1, "C18": 0.64, "O19": -1.1}, "work_function_eV": {"clean": 4.91, "with_it": 4.74}, "d_band_centre_of_the_bonded_atoms_when_clean_eV": -0.83, "largest_move_of_a_slab_atom_Å": 0.35, "wavenumbers_cm-1": "59i 50 56 67 87 93 113 133 171 186 198 219 236 249 323 379 388 395 408 417 445 506 514 552 655 714 753 805 808 856 893 911 944 971 1052 1089 1106 1135 1169 1231 1276 1292 1322 1360 1371 1381 1467 1721 1764 2542 2600 2888 2908 2938 2993 3025 3060", "structure_Å": "Ru1 0.00 0.00 1.84; C2 1.64 0.56 3.28; H3 1.28 -0.30 3.87; C4 0.76 1.68 3.03; H5 -0.10 1.84 3.69; C6 1.33 2.87 2.37; H7 0.72 3.77 2.57; C8 2.79 3.14 2.75; H9 3.25 3.90 2.06; H10 2.80 3.64 3.73; C11 3.70 1.89 2.82; H12 4.45 1.88 1.98; H13 4.34 1.96 3.72; C14 2.97 0.58 2.89; H15 3.58 -0.32 3.00; C16 0.29 -2.16 2.05; O17 0.17 -2.55 3.16; C18 -1.93 0.51 1.99; O19 -2.65 0.47 2.94; Al(s) -1.82 -1.49 -0.01; Al(s) 0.70 0.25 -0.32; Ru(s) 0.62 -2.33 0.15; Ru(s) -1.82 1.11 0.07; Ru(s) 0.65 2.73 0.29"}}, "notes": ["Whatever has over nine atoms other than H is in a wider cell than the rest. Each energy is taken against its own cell's clean slab."], "run_times": ["a search for a fragment's poses with the learned potential PET-MAD (131 atoms): 1,246 s on 16 vCPUs (AMD EPYC).", "a search for a step's saddles with the learned potential PET-MAD, 2 runs (131 atoms): 3,322 to 7,578 s each on 16 vCPUs (Intel Xeon).", "rev-vdW-DF2 search for a saddle and its ends in our DFT code, with the learned potential PET-MAD choosing the steps, 2 runs (131 atoms): 2,457 to 5,029 s each on 16 vCPUs (AMD EPYC, Intel Xeon).", "rev-vdW-DF2 relaxation of a slab in our DFT code (112 atoms): 59 s on 16 vCPUs (Intel Xeon).", "rev-vdW-DF2 single point on a slab in our DFT code, with a search for lower electronic states, 3 runs (112 to 131 atoms): 43 to 1,091 s each on 16 vCPUs (AMD EPYC, Intel Xeon).", "r²SCAN+rVV10 single point on a slab in our DFT code, with a search for lower electronic states, 2 runs (112 to 131 atoms): 177 to 562 s each on 16 vCPUs (AMD EPYC, Intel Xeon).", "optB88-vdW single point on a slab in our DFT code, with a search for lower electronic states, 2 runs (112 to 131 atoms): 302 to 338 s each on 16 vCPUs (Intel Xeon).", "RPBE single point on a slab in our DFT code, with a search for lower electronic states, 2 runs (112 to 131 atoms): 60 to 69 s each on 16 vCPUs (AMD EPYC).", "searches for saddles and their ends with a learned potential, and not DFT (131 atoms): 44 s on one shared H100.", "rev-vdW-DF2 force constants of an adsorbate by finite differences in our DFT code, 4 runs (131 atoms): 660 to 1,556 s each on 16 vCPUs (AMD EPYC, Intel Xeon)."]}